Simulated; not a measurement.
{"formula": "V3Zn3Al", "space_group": "P6_3/m", "property": "electric field gradients and quadrupole couplings", "method": {"name": "r²SCAN", "program": "dft", "known_error": "In our tests on 74 crystals, none a known magnet or with a U, 83 quadrupole couplings lay typically 10% from the measured ones, but small ones can be far off, and in four salts with nearly degenerate d orbitals Fe's Mössbauer splittings were mostly 1.6 to 3 times too large."}, "notes": ["The gradients are for atoms at rest. Vzz is the tensor's principal value of largest size. A coupling is the size of eQVzz/h, for the isotope's tabulated quadrupole moment Q (Stone, IAEA, INDC(NDS)-0833, 2021).", "The remaining notes are on the crystal's structure and ground state.", "r²SCAN can give a metal moments that are too large, or that the real one lacks, and can choose the wrong order.", "r²SCAN's large moments on V made several metals' volumes over 5% too large in our tests."], "caution": "Some of these results are doubtful; see the notes after them.", "structure": {"cell": {"a": 7.208, "c": 4.372}, "sites": [["V", "6h", 0.4735, 0.0996, 0.25], ["Zn", "6h", 0.047, 0.8096, 0.25], ["Al", "2c", "1/3", "2/3", 0.25]], "relaxed_in": "r²SCAN", "starting_structure": "a calculated one from the Alexandria database"}, "values": {"sites": {"V": {"Vzz_1e21_V_per_m2": -1.77, "asymmetry": 0.97, "isotope": "51V", "quadrupole_coupling_size_MHz": 2.22, "highest_NQR_line_MHz": 0.428}, "Zn": {"Vzz_1e21_V_per_m2": -4.09, "asymmetry": 0.15, "isotope": "67Zn", "quadrupole_coupling_size_MHz": 12.1, "highest_NQR_line_MHz": 3.6}, "Al": {"Vzz_1e21_V_per_m2": -2.53, "asymmetry": 0.27, "Vzz_axis": "along c", "isotope": "27Al", "quadrupole_coupling_size_MHz": 8.97, "highest_NQR_line_MHz": 2.65}}}, "ground_state": {"method": "r²SCAN", "program": "dft", "energy_above_hull_meV_per_atom": 83, "magnetic_order": "antiferromagnetic"}, "notes_on_the_results": {"notes": ["By Löwdin's projections, Al's p orbital along the axis of Vzz holds 1.02 electrons, and the two across it 0.98 each on average. These counts move charge from anions to cations, so they compare only between sites with like neighbours, and to about 0.03 electron. In our tests an imbalance of under 0.2 electron followed the gradient poorly.", "At V and Zn, a coarser mesh of k-points may change the gradient by up to a quarter, or by 0.04 × 10²¹ V/m² where it is small.", "The gradients are those of the magnetic state, whose order, uneven filling of the orbitals or slight distortion can give a site a gradient or an asymmetry that the structure's symmetry forbids. Where it makes a site's atoms differ, the largest is given. Vzz runs from −1.77 to +0.71 at V and from −4.09 to −3.02 at Zn. An NQR line leaves out the hyperfine field of that order, which would split it.", "Where the asymmetry is near 1, Vzz's sign and axis say little.", "The remaining notes are on the crystal's structure and ground state.", "In its magnetic order, a distortion strains the crystal by up to 1.0% and shifts atoms by up to 0.09 Å, which is averaged out in the structure that is given."]}, "run_times": {"this_property": ["r²SCAN single point with electric field gradients, 2 runs (14 atoms, spin-polarised): 2.1 min (448 k-points) and 4.5 min (960 k-points) on 16 vCPUs (AMD EPYC).", "r²SCAN single point (14 atoms, 528 k-points, spin-polarised): 2.9 min on 16 vCPUs (AMD EPYC).", "Together these used 2.5 vCPU-hours."]}}